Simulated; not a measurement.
{"material": "amorphous Ti₀.₇Hf₀.₃O₂ on InP", "family": "amorphous insulators on silicon, germanium and other cubic channels", "design": {"channel": "InP", "host": "Ti", "guest": "Hf", "share": 0.3, "nitrogen": 0}, "what": "one periodic stack of amorphous Ti₀.₇Hf₀.₃O₂ and InP(001), with two interfaces", "formula": "Hf14In48Ti33O106P40", "method": "A stack is periodic, with two abrupt interfaces on InP(001), and has no native oxide, interlayer, hydrogen or fixed charge. Both of the channel's faces end in In. The insulator has just enough extra anions to take the electrons of the faces' cut bonds. The insulator was melted and quenched between the faces by the learned potential PET-MAD, with every mass set to 25 u, under restraints that keep the channel whole, its back bonds free of anions, the anions apart and the film unpolarised. Then r²SCAN relaxed it for up to about eight steps at one k-point, with the channel's inner planes held, and lined up the two sides by the potentials at their atoms. The insulator's edges are medians over 6 cells of the glass alone, which PET-MAD quenched and r²SCAN relaxed. They are from PBE0 with 1/ε∞ of exact exchange, in one snapshot of PET-MAD's zero-point and 300 K vibrations. The channel's edges are HSE06's at r²SCAN's lattice, with the valence edge raised as spin–orbit coupling raises r²SCAN's. The code is our DFT code, but for the channel's lattice and spin–orbit shift and the glass's ε∞, which are VASP's.", "check_against_measurements": {"summary": "This method failed its check, against internal photoemission from one group on 12 channels and photoemission from seven groups on silicon. Between channels, a change in the insulator's conduction edge over the channel's valence edge was 0.68 eV off (root mean square), where 0.5 was allowed and predicting no change gives 0.70. A change of insulator was 0.69 eV off for electrons, against 0.64, and 0.87 for holes, against 0.92. Without silica, both were about twice as far off as predicting no change. Against internal photoemission, the conduction edges of insulators other than silica lay 0.5 eV too low on silicon, on average, and 0.5 eV too high on germanium. Barriers for holes were 0.7 eV too high on average, and Al₂O₃'s and HfO₂'s on silicon 0.9 to 2.3 eV too high. Nine of the alloy channels weren't compared, SiGe among them. The channel's gap, which the barrier for electrons subtracts, is unchecked, as are the density, the permittivity and the bonds.", "properties": {}}, "caveats": ["The potential feels no long-range field, and it sets where the ions near the interface end up, and so the interface's dipole. Melting eight pairs again in r²SCAN moved their mean barriers by up to 0.7 eV, and the standard errors leave that out.", "A stack has a gap if r²SCAN gives it over 0.3 eV at its one k-point. The others are averaged in, and the mean is unsound if they are the majority.", "By our own rule, a cell is partly crystallised if its cations' strongest Bragg peak is over half a perfect crystal's. Glassy ones have 0.15 to 0.4 of it, and some lie between.", "The hybrid's gaps of these glasses can miss those of real films by about 2 eV either way. Silica's is 9.9 eV against a measured 8.9 (Afanas'ev and Stesmans, 2000)."], "this_stack": {"electron_barrier_ev": 1.563, "hole_barrier_ev": 2.024, "r2scan_gap_at_one_k_point_ev": 1.806}, "mean_of_all_stacks": {"electron_barrier_ev": 1.465, "hole_barrier_ev": 2.123, "percent_with_a_gap": 100.0}, "partly_crystallised": false, "strongest_bragg_peak_of_the_cations": 0.223, "mean_atom_of_the_channel_faces": {"bonds_to_insulator_anions": 2.375, "bonds_to_insulator_cations": 0.312, "bonds_along_the_face": 0.0, "share_with_under_four_bonds": 0.0}, "largest_force_left_ev_angstrom": 0.781, "quench_ps": 13.8, "structure_from_learned_potential": {"lattice_angstrom": [[11.81, 0.0, 0.0], [0.0, 11.81, 0.0], [0.0, 0.0, 31.789]], "sites_fractional": [["In", 0.0051, 0.991, 0.4632], ["In", 0.2344, 0.2355, 0.4596], ["In", 0.0148, 0.5159, 0.4685], ["In", 0.2483, 0.7522, 0.4479], ["In", 0.4769, 0.9843, 0.4609], ["In", 0.7168, 0.2217, 0.4692], ["In", 0.4642, 0.467, 0.461], ["In", 0.7848, 0.779, 0.4728], ["P", 0.1197, 0.3784, 0.4188], ["P", 0.3662, 0.1171, 0.4144], ["P", 0.1165, 0.8792, 0.4103], ["P", 0.3805, 0.6159, 0.4138], ["P", 0.6239, 0.3693, 0.4203], ["P", 0.8662, 0.1206, 0.4229], ["P", 0.6313, 0.8713, 0.4228], ["P", 0.8755, 0.6308, 0.4227], ["In", 0.993, 0.2482, 0.3741], ["In", 0.2474, 0.9986, 0.3676], ["In", 0.9918, 0.7435, 0.3704], ["In", 0.2456, 0.4943, 0.3702], ["In", 0.4982, 0.2478, 0.372], ["In", 0.7467, 0.9982, 0.3728], ["In", 0.5085, 0.7513, 0.3722], ["In", 0.7509, 0.5008, 0.3748], ["P", 0.125, 0.125, 0.3251], ["P", 0.375, 0.375, 0.3251], ["P", 0.125, 0.625, 0.3251], ["P", 0.375, 0.875, 0.3251], ["P", 0.625, 0.125, 0.3251], ["P", 0.875, 0.375, 0.3251], ["P", 0.625, 0.625, 0.3251], ["P", 0.875, 0.875, 0.3251], ["In", 0.0, 0.0, 0.2786], ["In", 0.25, 0.25, 0.2786], ["In", 0.0, 0.5, 0.2786], ["In", 0.25, 0.75, 0.2786], ["In", 0.5, 0.0, 0.2786], ["In", 0.75, 0.25, 0.2786], ["In", 0.5, 0.5, 0.2786], ["In", 0.75, 0.75, 0.2786], ["P", 0.125, 0.375, 0.2322], ["P", 0.375, 0.125, 0.2322], ["P", 0.125, 0.875, 0.2322], ["P", 0.375, 0.625, 0.2322], ["P", 0.625, 0.375, 0.2322], ["P", 0.875, 0.125, 0.2322], ["P", 0.625, 0.875, 0.2322], ["P", 0.875, 0.625, 0.2322], ["In", 0.0, 0.25, 0.1858], ["In", 0.25, 0.0, 0.1858], ["In", 0.0, 0.75, 0.1858], ["In", 0.25, 0.5, 0.1858], ["In", 0.5, 0.25, 0.1858], ["In", 0.75, 0.0, 0.1858], ["In", 0.5, 0.75, 0.1858], ["In", 0.75, 0.5, 0.1858], ["P", 0.125, 0.125, 0.1393], ["P", 0.375, 0.375, 0.1393], ["P", 0.125, 0.625, 0.1393], ["P", 0.375, 0.875, 0.1393], ["P", 0.625, 0.125, 0.1393], ["P", 0.875, 0.375, 0.1393], ["P", 0.625, 0.625, 0.1393], ["P", 0.875, 0.875, 0.1393], ["In", 0.0012, 0.0009, 0.0888], ["In", 0.2509, 0.243, 0.0909], ["In", 1.0, 0.5031, 0.0954], ["In", 0.2465, 0.7516, 0.0899], ["In", 0.4954, 0.0025, 0.0935], ["In", 0.7524, 0.2499, 0.093], ["In", 0.4993, 0.5034, 0.0938], ["In", 0.7486, 0.7545, 0.0917], ["P", 0.1259, 0.3826, 0.0495], ["P", 0.3649, 0.1042, 0.042], ["P", 0.1149, 0.8646, 0.0378], ["P", 0.3853, 0.6318, 0.0447], ["P", 0.6278, 0.3806, 0.049], ["P", 0.8774, 0.1364, 0.0423], ["P", 0.6239, 0.8881, 0.0465], ["P", 0.8711, 0.6181, 0.0496], ["In", 0.9761, 0.2989, 0.0005], ["In", 0.2644, 0.9487, 0.9882], ["In", 0.9947, 0.7099, 0.9943], ["In", 0.2796, 0.477, 0.0073], ["In", 0.5042, 0.2429, 0.0103], ["In", 0.7331, 0.026, 0.9991], ["In", 0.5135, 0.7575, 0.997], ["In", 0.7378, 0.5061, 0.998], ["O", 0.4114, 0.0106, 0.531], ["Hf", 0.8629, 0.5201, 0.913], ["O", 0.2442, 0.4755, 0.9422], ["Hf", 0.3764, 0.0746, 0.8869], ["Ti", 0.1356, 0.1492, 0.9231], ["Ti", 0.3402, 0.7971, 0.7697], ["O", 0.7359, 0.8974, 0.748], ["O", 0.8924, 0.3945, 0.4867], ["O", 0.4733, 0.5373, 0.9198], ["O", 0.9059, 0.5164, 0.7689], ["O", 0.172, 0.5414, 0.7603], ["O", 0.8857, 0.8558, 0.6768], ["O", 0.313, 0.7259, 0.5458], ["O", 0.5229, 0.6978, 0.8567], ["O", 0.3423, 0.3449, 0.5971], ["Ti", 0.0463, 0.8384, 0.7645], ["O", 0.1145, 0.6672, 0.9519], ["O", 0.8753, 0.5802, 0.8503], ["Ti", 0.0137, 0.3257, 0.6596], ["O", 0.0689, 0.4487, 0.6227], ["O", 0.1778, 0.7319, 0.6567], ["O", 0.874, 0.3628, 0.8619], ["O", 0.9241, 0.871, 0.5009], ["Ti", 0.0156, 0.8104, 0.5501], ["Ti", 0.728, 0.7627, 0.9381], ["O", 0.6507, 0.2171, 0.8552], ["Ti", 0.8151, 0.9411, 0.7918], ["O", 0.6381, 0.1665, 0.9749], ["O", 0.0321, 0.3847, 0.7096], ["O", 0.0584, 0.7358, 0.7227], ["O", 0.409, 0.4314, 0.7738], ["O", 0.5248, 0.6569, 0.7688], ["O", 0.892, 0.0311, 0.8452], ["O", 0.6726, 0.6733, 0.984], ["O", 0.6693, 0.2947, 0.7061], ["Ti", 0.4056, 0.9654, 0.6466], ["Ti", 0.0956, 0.1895, 0.5423], ["O", 0.7271, 0.2787, 0.5329], ["Ti", 0.5302, 0.0984, 0.5454], ["O", 0.33, 0.8828, 0.6033], ["O", 0.2472, 0.5156, 0.6757], ["O", 0.2431, 0.0268, 0.9302], ["O", 0.6544, 0.0224, 0.567], ["O", 0.6322, 0.7396, 0.6981], ["Ti", 0.6005, 0.5482, 0.8916], ["O", 0.5742, 0.5321, 0.6933], ["O", 0.7853, 0.9152, 0.9509], ["Hf", 0.8125, 0.1911, 0.843], ["O", 0.4396, 0.3199, 0.6818], ["O", 0.7158, 0.4903, 0.5346], ["O", 0.7834, 0.1239, 0.9063], ["O", 0.2798, 0.6711, 0.8907], ["O", 0.3259, 0.6873, 0.8069], ["O", 0.5213, 0.2933, 0.9076], ["O", 0.5591, 0.2649, 0.7742], ["O", 0.9582, 0.9668, 0.7534], ["O", 0.3968, 0.3588, 0.9825], ["O", 0.1971, 0.8636, 0.7754], ["O", 0.9911, 0.8715, 0.5991], ["O", 0.133, 0.0919, 0.5831], ["Hf", 0.576, 0.9084, 0.7189], ["Ti", 0.0385, 0.451, 0.7611], ["O", 0.4994, 0.2543, 0.5535], ["Ti", 0.6862, 0.1812, 0.7523], ["O", 0.8224, 0.1525, 0.719], ["Hf", 0.7831, 0.4599, 0.8083], ["O", 0.9649, 0.6586, 0.6376], ["O", 0.2888, 0.2248, 0.9098], ["O", 0.0109, 0.0363, 0.9209], ["Ti", 0.5897, 0.7574, 0.8114], ["Ti", 0.6253, 0.1732, 0.9148], ["O", 0.3084, 0.076, 0.6601], ["O", 0.3167, 0.7041, 0.7246], ["O", 0.4093, 0.9018, 0.6994], ["Ti", 0.6506, 0.0461, 0.6225], ["O", 0.0997, 0.123, 0.4891], ["Hf", 0.5251, 0.3882, 0.7291], ["Ti", 0.1931, 0.6392, 0.7066], ["O", 0.0278, 0.4833, 0.9068], ["O", 0.1364, 0.6566, 0.4831], ["O", 0.2569, 0.5439, 0.5909], ["O", 0.4937, 0.4616, 0.5263], ["O", 0.6676, 0.4708, 0.7596], ["O", 0.7219, 0.6634, 0.7953], ["Hf", 0.2989, 0.5201, 0.8101], ["O", 0.5761, 0.9353, 0.653], ["O", 0.1699, 0.2771, 0.6455], ["Ti", 0.8322, 0.7336, 0.8448], ["Hf", 0.4811, 0.2707, 0.6256], ["O", 0.6831, 0.6464, 0.6108], ["O", 0.3523, 0.8632, 0.4804], ["O", 0.3711, 0.8247, 0.9627], ["Ti", 0.7678, 0.2276, 0.6693], ["Ti", 0.8584, 0.3728, 0.5396], ["O", 0.6015, 0.073, 0.7259], ["O", 0.1028, 0.211, 0.9704], ["Ti", 0.3553, 0.3638, 0.5354], ["O", 0.9666, 0.263, 0.5549], ["O", 0.6473, 0.2055, 0.6308], ["Ti", 0.9986, 0.5751, 0.5918], ["O", 0.0015, 0.1634, 0.6686], ["Ti", 0.6084, 0.3884, 0.5534], ["O", 0.4819, 0.0916, 0.6108], ["Hf", 0.4107, 0.7743, 0.9009], ["Ti", 0.5823, 0.6469, 0.6538], ["Ti", 0.881, 0.9875, 0.9016], ["O", 0.6999, 0.7184, 0.5232], ["O", 0.0485, 0.3494, 0.8023], ["O", 0.8764, 0.8245, 0.8874], ["O", 0.3831, 0.4172, 0.8546], ["O", 0.7923, 0.0622, 0.6479], ["Ti", 0.7597, 0.626, 0.5613], ["O", 0.8609, 0.3315, 0.6476], ["O", 0.2165, 0.2792, 0.5295], ["Hf", 0.9163, 0.0187, 0.6923], ["O", 0.8803, 0.4182, 0.9699], ["Hf", 0.1501, 0.0997, 0.6442], ["O", 0.1534, 0.8898, 0.529], ["O", 0.6998, 0.4759, 0.9295], ["O", 0.87, 0.6615, 0.9486], ["O", 0.5889, 0.1077, 0.4901], ["Hf", 0.5075, 0.3069, 0.8329], ["O", 0.1688, 0.4895, 0.8508], ["O", 0.0746, 0.2424, 0.8801], ["O", 0.7446, 0.083, 0.795], ["O", 0.7861, 0.2945, 0.7917], ["O", 0.7158, 0.8515, 0.8294], ["O", 0.5773, 0.4065, 0.6073], ["O", 0.4437, 0.6805, 0.6351], ["Ti", 0.0102, 0.8026, 0.6539], ["O", 0.4957, 0.8615, 0.7783], ["O", 0.0746, 0.961, 0.671], ["O", 0.7194, 0.667, 0.8903], ["O", 0.9093, 0.6863, 0.553], ["Hf", 0.2926, 0.7065, 0.6112], ["O", 0.066, 0.5059, 0.5357], ["O", 0.4136, 0.1697, 0.8385], ["Ti", 0.1954, 0.5913, 0.5328], ["Ti", 0.3027, 0.8812, 0.5374], ["O", 0.6272, 0.4562, 0.8454], ["O", 0.3773, 0.9108, 0.87], ["Ti", 0.2275, 0.4263, 0.6302], ["O", 0.5279, 0.0598, 0.9119], ["O", 0.3893, 0.3096, 0.4801], ["Ti", 0.6468, 0.6191, 0.7426], ["O", 0.2922, 0.4896, 0.5089], ["O", 0.9324, 0.8004, 0.804], ["O", 0.5737, 0.7964, 0.9315], ["Ti", 0.1674, 0.5796, 0.9107], ["Hf", 0.3737, 0.3755, 0.9183], ["O", 0.8727, 0.49, 0.5812], ["Ti", 0.0431, 0.3781, 0.8601], ["O", 0.1142, 0.696, 0.5737]]}, "structure_after_r2scan": {"lattice_angstrom": [[11.81, 0.0, 0.0], [0.0, 11.81, 0.0], [0.0, 0.0, 31.789]], "sites_fractional": [["In", 0.0102, 0.9934, 0.4654], ["In", 0.2367, 0.2373, 0.4616], ["In", 0.0265, 0.5233, 0.4718], ["In", 0.2521, 0.7539, 0.4498], ["In", 0.4824, 0.9866, 0.463], ["In", 0.7233, 0.2247, 0.4705], ["In", 0.4716, 0.4681, 0.4609], ["In", 0.7931, 0.7833, 0.4744], ["P", 0.122, 0.3808, 0.4204], ["P", 0.3686, 0.1179, 0.4163], ["P", 0.1201, 0.8809, 0.4117], ["P", 0.3822, 0.6168, 0.4146], ["P", 0.6298, 0.3699, 0.4205], ["P", 0.8704, 0.1216, 0.424], ["P", 0.6347, 0.872, 0.4241], ["P", 0.8819, 0.633, 0.4245], ["In", 0.9953, 0.2504, 0.3749], ["In", 0.2503, 0.0009, 0.3683], ["In", 0.9945, 0.7461, 0.3711], ["In", 0.2471, 0.4954, 0.3707], ["In", 0.4997, 0.2489, 0.3729], ["In", 0.7484, 0.9997, 0.3736], ["In", 0.5103, 0.753, 0.3729], ["In", 0.7549, 0.504, 0.3755], ["P", 0.125, 0.125, 0.3251], ["P", 0.375, 0.375, 0.3251], ["P", 0.125, 0.625, 0.3251], ["P", 0.375, 0.875, 0.3251], ["P", 0.625, 0.125, 0.3251], ["P", 0.875, 0.375, 0.3251], ["P", 0.625, 0.625, 0.3251], ["P", 0.875, 0.875, 0.3251], ["In", 0.0, 0.0, 0.2786], ["In", 0.25, 0.25, 0.2786], ["In", 0.0, 0.5, 0.2786], ["In", 0.25, 0.75, 0.2786], ["In", 0.5, 0.0, 0.2786], ["In", 0.75, 0.25, 0.2786], ["In", 0.5, 0.5, 0.2786], ["In", 0.75, 0.75, 0.2786], ["P", 0.125, 0.375, 0.2322], ["P", 0.375, 0.125, 0.2322], ["P", 0.125, 0.875, 0.2322], ["P", 0.375, 0.625, 0.2322], ["P", 0.625, 0.375, 0.2322], ["P", 0.875, 0.125, 0.2322], ["P", 0.625, 0.875, 0.2322], ["P", 0.875, 0.625, 0.2322], ["In", 0.0, 0.25, 0.1858], ["In", 0.25, 0.0, 0.1858], ["In", 0.0, 0.75, 0.1858], ["In", 0.25, 0.5, 0.1858], ["In", 0.5, 0.25, 0.1858], ["In", 0.75, 0.0, 0.1858], ["In", 0.5, 0.75, 0.1858], ["In", 0.75, 0.5, 0.1858], ["P", 0.125, 0.125, 0.1393], ["P", 0.375, 0.375, 0.1393], ["P", 0.125, 0.625, 0.1393], ["P", 0.375, 0.875, 0.1393], ["P", 0.625, 0.125, 0.1393], ["P", 0.875, 0.375, 0.1393], ["P", 0.625, 0.625, 0.1393], ["P", 0.875, 0.875, 0.1393], ["In", 0.9981, 0.0051, 0.0895], ["In", 0.2492, 0.242, 0.0903], ["In", 0.0041, 0.4968, 0.0962], ["In", 0.2506, 0.7498, 0.0904], ["In", 0.4909, 0.0067, 0.092], ["In", 0.7492, 0.2517, 0.0929], ["In", 0.497, 0.5043, 0.0936], ["In", 0.7418, 0.7585, 0.0922], ["P", 0.1208, 0.3745, 0.0478], ["P", 0.3585, 0.1059, 0.0391], ["P", 0.1194, 0.8701, 0.0404], ["P", 0.3819, 0.6267, 0.0425], ["P", 0.619, 0.3764, 0.0485], ["P", 0.8736, 0.139, 0.0411], ["P", 0.6143, 0.8861, 0.0451], ["P", 0.8635, 0.6119, 0.0556], ["In", 0.9647, 0.3035, 0.9973], ["In", 0.2598, 0.9446, 0.9848], ["In", 0.0012, 0.7096, 0.0094], ["In", 0.2652, 0.4783, 0.0032], ["In", 0.4907, 0.2504, 0.0056], ["In", 0.7249, 0.0273, 0.0003], ["In", 0.5064, 0.7526, 0.9936], ["In", 0.7318, 0.5115, 0.0021], ["O", 0.4257, 0.009, 0.5317], ["Hf", 0.82, 0.4927, 0.9066], ["O", 0.2216, 0.4538, 0.9368], ["Hf", 0.3551, 0.0345, 0.8838], ["Ti", 0.1211, 0.1559, 0.9162], ["Ti", 0.3278, 0.8055, 0.797], ["O", 0.7002, 0.8784, 0.7636], ["O", 0.9013, 0.4085, 0.4906], ["O", 0.4303, 0.5408, 0.9016], ["O", 0.8654, 0.5485, 0.7571], ["O", 0.1527, 0.5595, 0.7651], ["O", 0.8952, 0.8695, 0.6811], ["O", 0.3205, 0.7308, 0.5503], ["O", 0.532, 0.709, 0.855], ["O", 0.3445, 0.3556, 0.5985], ["Ti", 0.0409, 0.8482, 0.7718], ["O", 0.1239, 0.6052, 0.9835], ["O", 0.8798, 0.5775, 0.8495], ["Ti", 0.0186, 0.3396, 0.6645], ["O", 0.0777, 0.4603, 0.6286], ["O", 0.192, 0.7531, 0.6647], ["O", 0.8485, 0.3521, 0.8704], ["O", 0.9313, 0.8743, 0.5039], ["Ti", 0.0237, 0.8203, 0.5547], ["Ti", 0.7729, 0.7535, 0.9459], ["O", 0.6338, 0.1968, 0.8554], ["Ti", 0.808, 0.942, 0.7972], ["O", 0.6177, 0.1555, 0.9729], ["O", 0.0247, 0.4014, 0.7151], ["O", 0.063, 0.7504, 0.7286], ["O", 0.39, 0.4614, 0.7618], ["O", 0.5424, 0.6818, 0.7673], ["O", 0.8878, 0.0306, 0.8468], ["O", 0.6914, 0.6927, 0.9894], ["O", 0.6713, 0.3026, 0.7107], ["Ti", 0.414, 0.9789, 0.6459], ["Ti", 0.0986, 0.1957, 0.5451], ["O", 0.7348, 0.286, 0.5337], ["Ti", 0.5411, 0.1018, 0.5467], ["O", 0.3377, 0.8916, 0.6046], ["O", 0.2519, 0.5374, 0.6822], ["O", 0.227, 0.0232, 0.9278], ["O", 0.6689, 0.0333, 0.5689], ["O", 0.6394, 0.7512, 0.6985], ["Ti", 0.5836, 0.5785, 0.8982], ["O", 0.596, 0.5393, 0.6964], ["O", 0.7848, 0.9151, 0.9541], ["Hf", 0.8015, 0.1875, 0.8466], ["O", 0.4436, 0.3366, 0.6803], ["O", 0.7225, 0.4978, 0.538], ["O", 0.7631, 0.1096, 0.9071], ["O", 0.2183, 0.6742, 0.9047], ["O", 0.3239, 0.6701, 0.8284], ["O", 0.4965, 0.2685, 0.905], ["O", 0.5395, 0.2666, 0.7734], ["O", 0.9445, 0.9706, 0.7577], ["O", 0.3889, 0.3651, 0.9744], ["O", 0.1835, 0.8704, 0.7936], ["O", 0.0005, 0.8827, 0.6037], ["O", 0.1342, 0.1061, 0.5888], ["Hf", 0.5625, 0.9061, 0.7222], ["Ti", 0.0051, 0.4921, 0.7599], ["O", 0.5043, 0.2581, 0.5541], ["Ti", 0.6803, 0.1855, 0.7541], ["O", 0.8198, 0.1582, 0.7225], ["Hf", 0.7835, 0.4626, 0.8092], ["O", 0.98, 0.6703, 0.6437], ["O", 0.27, 0.2163, 0.9003], ["O", 0.9998, 0.0409, 0.9226], ["Ti", 0.6007, 0.7786, 0.8119], ["Ti", 0.6028, 0.1484, 0.9136], ["O", 0.3226, 0.0977, 0.6585], ["O", 0.3098, 0.7235, 0.7466], ["O", 0.4065, 0.9094, 0.6962], ["Ti", 0.6618, 0.0541, 0.625], ["O", 0.0993, 0.1268, 0.4923], ["Hf", 0.5228, 0.4022, 0.73], ["Ti", 0.2022, 0.6623, 0.7153], ["O", 0.0039, 0.4857, 0.9055], ["O", 0.1428, 0.6625, 0.4876], ["O", 0.262, 0.5577, 0.5978], ["O", 0.4999, 0.4644, 0.526], ["O", 0.649, 0.4812, 0.7693], ["O", 0.7275, 0.6739, 0.8022], ["Hf", 0.2906, 0.5126, 0.8068], ["O", 0.5834, 0.9491, 0.6566], ["O", 0.1781, 0.293, 0.6532], ["Ti", 0.8334, 0.7291, 0.8495], ["Hf", 0.4828, 0.2754, 0.6256], ["O", 0.6901, 0.656, 0.613], ["O", 0.3562, 0.864, 0.4822], ["O", 0.3635, 0.8259, 0.9551], ["Ti", 0.7715, 0.2374, 0.673], ["Ti", 0.8644, 0.3836, 0.5427], ["O", 0.6004, 0.0693, 0.7308], ["O", 0.0895, 0.2335, 0.9603], ["Ti", 0.3601, 0.3674, 0.5373], ["O", 0.9736, 0.2746, 0.5582], ["O", 0.6483, 0.2101, 0.637], ["Ti", 0.0052, 0.5859, 0.5968], ["O", 0.0113, 0.1789, 0.6757], ["Ti", 0.6147, 0.3925, 0.5538], ["O", 0.4929, 0.0973, 0.6091], ["Hf", 0.3804, 0.729, 0.8963], ["Ti", 0.5921, 0.6546, 0.6572], ["Ti", 0.8757, 0.9811, 0.9027], ["O", 0.709, 0.7261, 0.5254], ["O", 0.969, 0.4015, 0.804], ["O", 0.8914, 0.8219, 0.8925], ["O", 0.3818, 0.3869, 0.8434], ["O", 0.8044, 0.0755, 0.6501], ["Ti", 0.7669, 0.6343, 0.5643], ["O", 0.8671, 0.3388, 0.6507], ["O", 0.2238, 0.278, 0.531], ["Hf", 0.9245, 0.0325, 0.6957], ["O", 0.8578, 0.4163, 0.9667], ["Hf", 0.1594, 0.1169, 0.6491], ["O", 0.1611, 0.8968, 0.5329], ["O", 0.6645, 0.495, 0.94], ["O", 0.9009, 0.678, 0.9564], ["O", 0.5967, 0.1115, 0.4908], ["Hf", 0.4841, 0.2552, 0.8319], ["O", 0.1663, 0.4454, 0.8451], ["O", 0.0487, 0.2363, 0.8714], ["O", 0.7419, 0.0831, 0.7963], ["O", 0.7659, 0.2937, 0.7966], ["O", 0.7243, 0.859, 0.841], ["O", 0.5832, 0.4078, 0.6077], ["O", 0.4498, 0.6865, 0.6405], ["Ti", 0.0212, 0.8166, 0.6587], ["O", 0.4728, 0.8704, 0.7851], ["O", 0.0845, 0.977, 0.6759], ["O", 0.7387, 0.666, 0.8981], ["O", 0.9167, 0.6969, 0.5593], ["Hf", 0.3001, 0.7194, 0.6172], ["O", 0.0722, 0.5175, 0.5416], ["O", 0.3919, 0.1218, 0.8333], ["Ti", 0.2025, 0.6008, 0.5385], ["Ti", 0.3112, 0.8834, 0.5393], ["O", 0.6737, 0.4891, 0.8599], ["O", 0.3491, 0.8748, 0.8617], ["Ti", 0.2369, 0.4417, 0.6374], ["O", 0.5052, 0.0317, 0.9097], ["O", 0.3895, 0.3175, 0.4802], ["Ti", 0.6655, 0.6276, 0.7466], ["O", 0.2942, 0.4942, 0.5155], ["O", 0.93, 0.8021, 0.8082], ["O", 0.5377, 0.7119, 0.9312], ["Ti", 0.1278, 0.5712, 0.9276], ["Hf", 0.354, 0.367, 0.9095], ["O", 0.8797, 0.4996, 0.5852], ["Ti", 0.0308, 0.3847, 0.8591], ["O", 0.1218, 0.7071, 0.579]]}, "definitions": "The barrier for holes is the channel's valence edge less the insulator's, and that for electrons is the insulator's conduction edge less the channel's. By our own rule, the glass's valence edge passes over one filled level for every 20 anions, which in oxides usually puts it 0.2 to 0.7 eV under the highest, and with nitrogen can put it further. Its conduction edge passes over up to as many empty levels that are spread over fewer than ten atoms.", "run_times": ["r²SCAN and HSE06 on the channel's crystal in our DFT code (8 atoms): 28 s on 16 vCPUs (AMD EPYC).", "melt, quench and vibrations of the glass with PET-MAD, 6 runs (102 atoms): 1,561 to 2,541 s each on 4 vCPUs (AMD EPYC).", "r²SCAN relaxation of the glass in our DFT code, 6 runs (102 atoms): 176 to 588 s each on 16 vCPUs (AMD EPYC).", "levels of the glass in our DFT code, once with HSE06 and twice with dielectric-dependent PBE0, 6 runs (102 atoms): 340 to 670 s each on 16 vCPUs (AMD EPYC).", "melt and quench of the insulator on the channel with PET-MAD, 10 runs (241 atoms): 702 to 1,224 s each on 16 vCPUs (AMD EPYC, Intel Xeon).", "r²SCAN relaxation of the stack in our DFT code, 10 runs (241 atoms): 287 to 960 s each on 16 vCPUs (AMD EPYC, Intel Xeon)."]}